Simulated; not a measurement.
{"material": "amorphous Si₀.₅Ti₀.₅O₁.₇₁N₀.₁₉ on 4H-SiC", "family": "amorphous insulators on GaN and silicon carbide", "design": {"channel": "4H-SiC", "host": "Ti", "guest": "Si", "share": 0.5, "nitrogen": 0.1}, "what": "one periodic stack of amorphous Si₀.₅Ti₀.₅O₁.₇₁N₀.₁₉ and 4H-SiC(0001), with two interfaces", "formula": "Ti18C120H24N8O72Si138", "method": "Quenched from the melt with the learned potential PET-MAD, and partly relaxed in r²SCAN with the channel's inner planes held. The barriers use this stack's line-up, HSE06 edges for the channel, and dielectric-dependent PBE0 edges for the vibrating glass. The channel is two mirrored halves, whose backs are capped with hydrogen and face each other across a gap.", "check_against_measurements": {"summary": "Barriers for holes were compared with 18 photoemission values from three groups, mostly of simple oxides on GaN. A change of insulator within one group's values was 0.63 eV off, against 1.03 eV for predicting no change, but among the metal oxides alone it was hardly better than predicting no change. Barriers for electrons failed the same check (1.6 eV off, no better than no change), and oxynitrides, the interface's own dipole and the other properties are unchecked.", "properties": {"barrier for holes": {"bar": "missed, with an error in a change of 0.63 eV, where 0.5 was allowed and predicting no change gives 1.03", "least_change_taken_as_resolved": "0.65 eV"}}, "failed": {"barrier for electrons": "an error in a change of 1.63 eV, against a bar of 0.50 and 1.60 for predicting no change"}}, "known_limit": "Against 12 measured cases on GaN and SiC, ten of this method's conduction edges were within about 0.8 eV, as often high as low. MgO's was about 3 eV too low, and that of an oxide of Al and Ti 1.5 eV too high. So a change in the barrier for electrons between insulators was no better than predicting none.", "caveats": ["By our own rule, a cell is partly crystallised if its cations' strongest Bragg peak is over half a perfect crystal's. Glassy ones have 0.15 to 0.4 of it, and some lie between.", "The hybrid's gaps of these glasses can miss those of real films by about 2 eV either way. Silica's is 9.9 eV against a measured 8.9 (Afanas'ev and Stesmans, 2000), and MgO's barriers on GaN are 2.3 eV for holes and 0.1 for electrons, against a measured 1.2 and 2.8 (Supardan and colleagues, 2019)."], "against_photoemission": "This very pair wasn't compared. In the check's SiO₂ on 4H-SiC, the insulator's conduction edge over the channel's valence edge is 0.13 eV above one group's measured value, and the barrier for holes is 0.88 eV above one group's measured value. Nitrogen moves the valence edge, and this design may miss by another amount.", "quench_ps": 13.8, "partly_crystallised": false, "strongest_bragg_peak_of_the_cations": 0.314, "barriers_ev": {"electrons": 0.693, "holes": 1.754}, "r2scan_gap_at_one_k_point_ev": 2.044, "largest_force_left_ev_angstrom": 0.296, "structure_from_learned_potential": {"lattice_angstrom": [[9.228, 5.328, 0.0], [-9.228, 5.328, 0.0], [0.0, 0.0, 45.556]], "sites_fractional": [["Si", 0.0002, 0.5048, 0.5993], ["Si", 0.1714, 0.8383, 0.6014], ["Si", 0.0033, 0.0059, 0.6023], ["Si", 0.162, 0.338, 0.5989], ["Si", 0.3331, 0.6721, 0.6006], ["Si", 0.3278, 0.1744, 0.6031], ["Si", 0.4888, 0.4968, 0.6016], ["Si", 0.6637, 0.8316, 0.6018], ["Si", 0.5005, 0.0055, 0.601], ["Si", 0.6668, 0.3455, 0.6023], ["Si", 0.8362, 0.6763, 0.6007], ["Si", 0.8357, 0.1742, 0.602], ["C", 0.1672, 0.6713, 0.5869], ["C", 0.3339, 0.0086, 0.5884], ["C", 0.1648, 0.1715, 0.5872], ["C", 0.3303, 0.5048, 0.587], ["C", 0.5015, 0.838, 0.5874], ["C", 0.4965, 0.3352, 0.5882], ["C", 0.662, 0.6645, 0.5882], ["C", 0.8324, 0.0024, 0.5896], ["C", 0.6678, 0.1746, 0.5897], ["C", 0.8341, 0.5076, 0.5877], ["C", 0.0047, 0.8402, 0.5879], ["C", 0.9966, 0.3365, 0.5855], ["Si", 0.1668, 0.6675, 0.5458], ["Si", 0.3332, 0.002, 0.5466], ["Si", 0.1663, 0.1669, 0.5461], ["Si", 0.3331, 0.5011, 0.5458], ["Si", 0.5005, 0.834, 0.5461], ["Si", 0.4992, 0.3332, 0.5465], ["Si", 0.6653, 0.6657, 0.5464], ["Si", 0.8332, 0.0005, 0.5469], ["Si", 0.6669, 0.1682, 0.5469], ["Si", 0.8332, 0.5013, 0.5461], ["Si", 0.0013, 0.8347, 0.5463], ["Si", 0.9992, 0.3334, 0.5452], ["C", 0.1667, 0.5, 0.5326], ["C", 0.3333, 0.8333, 0.5326], ["C", 0.1667, 1.0, 0.5326], ["C", 0.3333, 0.3333, 0.5326], ["C", 0.5, 0.6667, 0.5326], ["C", 0.5, 0.1667, 0.5326], ["C", 0.6667, 0.5, 0.5326], ["C", 0.8333, 0.8333, 0.5326], ["C", 0.6667, 1.0, 0.5326], ["C", 0.8333, 0.3333, 0.5326], ["C", 0.0, 0.6667, 0.5326], ["C", 0.0, 0.1667, 0.5326], ["Si", 0.1667, 0.5, 0.491], ["Si", 0.3333, 0.8333, 0.491], ["Si", 0.1667, 1.0, 0.491], ["Si", 0.3333, 0.3333, 0.491], ["Si", 0.5, 0.6667, 0.491], ["Si", 0.5, 0.1667, 0.491], ["Si", 0.6667, 0.5, 0.491], ["Si", 0.8333, 0.8333, 0.491], ["Si", 0.6667, 1.0, 0.491], ["Si", 0.8333, 0.3333, 0.491], ["Si", 0.0, 0.6667, 0.491], ["Si", 0.0, 0.1667, 0.491], ["C", 0.1667, 0.6667, 0.4772], ["C", 0.3333, 0.0, 0.4772], ["C", 0.1667, 0.1667, 0.4772], ["C", 0.3333, 0.5, 0.4772], ["C", 0.5, 0.8333, 0.4772], ["C", 0.5, 0.3333, 0.4772], ["C", 0.6667, 0.6667, 0.4772], ["C", 0.8333, 0.0, 0.4772], ["C", 0.6667, 0.1667, 0.4772], ["C", 0.8333, 0.5, 0.4772], ["C", 0.0, 0.8333, 0.4772], ["C", 0.0, 0.3333, 0.4772], ["Si", 0.1667, 0.6667, 0.4357], ["Si", 0.3333, 0.0, 0.4357], ["Si", 0.1667, 0.1667, 0.4357], ["Si", 0.3333, 0.5, 0.4357], ["Si", 0.5, 0.8333, 0.4357], ["Si", 0.5, 0.3333, 0.4357], ["Si", 0.6667, 0.6667, 0.4357], ["Si", 0.8333, 0.0, 0.4357], ["Si", 0.6667, 0.1667, 0.4357], ["Si", 0.8333, 0.5, 0.4357], ["Si", 0.0, 0.8333, 0.4357], ["Si", 0.0, 0.3333, 0.4357], ["C", 1.0, 0.5, 0.422], ["C", 0.1667, 0.8333, 0.422], ["C", 0.0, 0.0, 0.422], ["C", 0.1667, 0.3333, 0.422], ["C", 0.3333, 0.6667, 0.422], ["C", 0.3333, 0.1667, 0.422], ["C", 0.5, 0.5, 0.422], ["C", 0.6667, 0.8333, 0.422], ["C", 0.5, 1.0, 0.422], ["C", 0.6667, 0.3333, 0.422], ["C", 0.8333, 0.6667, 0.422], ["C", 0.8333, 0.1667, 0.422], ["Si", 1.0, 0.5, 0.3805], ["Si", 0.1667, 0.8333, 0.3805], ["Si", 0.0, 0.0, 0.3805], ["Si", 0.1667, 0.3333, 0.3805], ["Si", 0.3333, 0.6667, 0.3805], ["Si", 0.3333, 0.1667, 0.3805], ["Si", 0.5, 0.5, 0.3805], ["Si", 0.6667, 0.8333, 0.3805], ["Si", 0.5, 1.0, 0.3805], ["Si", 0.6667, 0.3333, 0.3805], ["Si", 0.8333, 0.6667, 0.3805], ["Si", 0.8333, 0.1667, 0.3805], ["C", 0.1667, 0.6667, 0.3666], ["C", 0.3333, 0.0, 0.3666], ["C", 0.1667, 0.1667, 0.3666], ["C", 0.3333, 0.5, 0.3666], ["C", 0.5, 0.8333, 0.3666], ["C", 0.5, 0.3333, 0.3666], ["C", 0.6667, 0.6667, 0.3666], ["C", 0.8333, 0.0, 0.3666], ["C", 0.6667, 0.1667, 0.3666], ["C", 0.8333, 0.5, 0.3666], ["C", 0.0, 0.8333, 0.3666], ["C", 0.0, 0.3333, 0.3666], ["H", 0.1667, 0.6667, 0.3431], ["H", 0.3333, 0.0, 0.3431], ["H", 0.1667, 0.1667, 0.3431], ["H", 0.3333, 0.5, 0.3431], ["H", 0.5, 0.8333, 0.3431], ["H", 0.5, 0.3333, 0.3431], ["H", 0.6667, 0.6667, 0.3431], ["H", 0.8333, 0.0, 0.3431], ["H", 0.6667, 0.1667, 0.3431], ["H", 0.8333, 0.5, 0.3431], ["H", 0.0, 0.8333, 0.3431], ["H", 0.0, 0.3333, 0.3431], ["Si", 1.0, 0.5081, 0.9993], ["Si", 0.1633, 0.8349, 0.0021], ["Si", 0.9988, 0.0068, 0.9984], ["Si", 0.1683, 0.3367, 0.0008], ["Si", 0.334, 0.6662, 0.0018], ["Si", 0.3353, 0.1659, 0.9981], ["Si", 0.5022, 0.5011, 0.0003], ["Si", 0.6685, 0.8371, 0.0008], ["Si", 0.4971, 0.9977, 0.9986], ["Si", 0.6662, 0.3336, 0.999], ["Si", 0.8325, 0.6696, 0.0013], ["Si", 0.833, 0.1744, 0.9996], ["C", 0.1668, 0.6686, 0.0144], ["C", 0.3329, 0.0004, 0.0135], ["C", 0.1689, 0.1684, 0.0127], ["C", 0.3355, 0.5004, 0.0145], ["C", 0.5007, 0.835, 0.0137], ["C", 0.4998, 0.333, 0.0129], ["C", 0.6672, 0.6691, 0.0142], ["C", 0.8335, 0.0059, 0.0134], ["C", 0.6632, 0.1664, 0.0132], ["C", 0.8317, 0.5016, 0.0136], ["C", 0.9969, 0.8381, 0.0142], ["C", 0.0016, 0.3405, 0.0134], ["Si", 0.1664, 0.6665, 0.0556], ["Si", 0.3337, 0.0005, 0.0551], ["Si", 0.1672, 0.1666, 0.0547], ["Si", 0.3337, 0.4997, 0.0556], ["Si", 0.5004, 0.8343, 0.0553], ["Si", 0.4997, 0.3328, 0.0548], ["Si", 0.6669, 0.667, 0.0556], ["Si", 0.8336, 0.0012, 0.055], ["Si", 0.6657, 0.1663, 0.0548], ["Si", 0.8329, 0.4998, 0.0553], ["Si", 0.9992, 0.8347, 0.0555], ["Si", 0.0002, 0.3349, 0.0551], ["C", 0.1667, 0.5, 0.069], ["C", 0.3333, 0.8333, 0.069], ["C", 0.1667, 1.0, 0.069], ["C", 0.3333, 0.3333, 0.069], ["C", 0.5, 0.6667, 0.069], ["C", 0.5, 0.1667, 0.069], ["C", 0.6667, 0.5, 0.069], ["C", 0.8333, 0.8333, 0.069], ["C", 0.6667, 1.0, 0.069], ["C", 0.8333, 0.3333, 0.069], ["C", 0.0, 0.6667, 0.069], ["C", 0.0, 0.1667, 0.069], ["Si", 0.1667, 0.5, 0.1105], ["Si", 0.3333, 0.8333, 0.1105], ["Si", 0.1667, 1.0, 0.1105], ["Si", 0.3333, 0.3333, 0.1105], ["Si", 0.5, 0.6667, 0.1105], ["Si", 0.5, 0.1667, 0.1105], ["Si", 0.6667, 0.5, 0.1105], ["Si", 0.8333, 0.8333, 0.1105], ["Si", 0.6667, 1.0, 0.1105], ["Si", 0.8333, 0.3333, 0.1105], ["Si", 0.0, 0.6667, 0.1105], ["Si", 0.0, 0.1667, 0.1105], ["C", 0.1667, 0.6667, 0.1244], ["C", 0.3333, 0.0, 0.1244], ["C", 0.1667, 0.1667, 0.1244], ["C", 0.3333, 0.5, 0.1244], ["C", 0.5, 0.8333, 0.1244], ["C", 0.5, 0.3333, 0.1244], ["C", 0.6667, 0.6667, 0.1244], ["C", 0.8333, 0.0, 0.1244], ["C", 0.6667, 0.1667, 0.1244], ["C", 0.8333, 0.5, 0.1244], ["C", 0.0, 0.8333, 0.1244], ["C", 0.0, 0.3333, 0.1244], ["Si", 0.1667, 0.6667, 0.1658], ["Si", 0.3333, 0.0, 0.1658], ["Si", 0.1667, 0.1667, 0.1658], ["Si", 0.3333, 0.5, 0.1658], ["Si", 0.5, 0.8333, 0.1658], ["Si", 0.5, 0.3333, 0.1658], ["Si", 0.6667, 0.6667, 0.1658], ["Si", 0.8333, 0.0, 0.1658], ["Si", 0.6667, 0.1667, 0.1658], ["Si", 0.8333, 0.5, 0.1658], ["Si", 0.0, 0.8333, 0.1658], ["Si", 0.0, 0.3333, 0.1658], ["C", 1.0, 0.5, 0.1795], ["C", 0.1667, 0.8333, 0.1795], ["C", 0.0, 0.0, 0.1795], ["C", 0.1667, 0.3333, 0.1795], ["C", 0.3333, 0.6667, 0.1795], ["C", 0.3333, 0.1667, 0.1795], ["C", 0.5, 0.5, 0.1795], ["C", 0.6667, 0.8333, 0.1795], ["C", 0.5, 1.0, 0.1795], ["C", 0.6667, 0.3333, 0.1795], ["C", 0.8333, 0.6667, 0.1795], ["C", 0.8333, 0.1667, 0.1795], ["Si", 1.0, 0.5, 0.2211], ["Si", 0.1667, 0.8333, 0.2211], ["Si", 0.0, 0.0, 0.2211], ["Si", 0.1667, 0.3333, 0.2211], ["Si", 0.3333, 0.6667, 0.2211], ["Si", 0.3333, 0.1667, 0.2211], ["Si", 0.5, 0.5, 0.2211], ["Si", 0.6667, 0.8333, 0.2211], ["Si", 0.5, 1.0, 0.2211], ["Si", 0.6667, 0.3333, 0.2211], ["Si", 0.8333, 0.6667, 0.2211], ["Si", 0.8333, 0.1667, 0.2211], ["C", 0.1667, 0.6667, 0.2349], ["C", 0.3333, 0.0, 0.2349], ["C", 0.1667, 0.1667, 0.2349], ["C", 0.3333, 0.5, 0.2349], ["C", 0.5, 0.8333, 0.2349], ["C", 0.5, 0.3333, 0.2349], ["C", 0.6667, 0.6667, 0.2349], ["C", 0.8333, 0.0, 0.2349], ["C", 0.6667, 0.1667, 0.2349], ["C", 0.8333, 0.5, 0.2349], ["C", 0.0, 0.8333, 0.2349], ["C", 0.0, 0.3333, 0.2349], ["H", 0.1667, 0.6667, 0.2584], ["H", 0.3333, 0.0, 0.2584], ["H", 0.1667, 0.1667, 0.2584], ["H", 0.3333, 0.5, 0.2584], ["H", 0.5, 0.8333, 0.2584], ["H", 0.5, 0.3333, 0.2584], ["H", 0.6667, 0.6667, 0.2584], ["H", 0.8333, 0.0, 0.2584], ["H", 0.6667, 0.1667, 0.2584], ["H", 0.8333, 0.5, 0.2584], ["H", 0.0, 0.8333, 0.2584], ["H", 0.0, 0.3333, 0.2584], ["O", 0.5197, 0.511, 0.9645], ["Ti", 0.6864, 0.0636, 0.8821], ["Si", 0.0087, 0.3532, 0.6489], ["Ti", 0.9959, 0.2291, 0.8762], ["Ti", 0.8404, 0.0181, 0.7913], ["O", 0.0006, 0.1886, 0.8002], ["O", 0.3498, 0.1549, 0.9622], ["O", 0.8314, 0.864, 0.6826], ["O", 0.2143, 0.7625, 0.8711], ["O", 0.6797, 0.3851, 0.8662], ["O", 0.5313, 0.8799, 0.9035], ["O", 0.5413, 0.1031, 0.846], ["O", 0.6593, 0.2814, 0.8013], ["O", 0.2346, 0.6051, 0.916], ["O", 0.1349, 0.8199, 0.9669], ["Ti", 0.4204, 0.5596, 0.8222], ["O", 0.8467, 0.7081, 0.6362], ["N", 0.0243, 0.6105, 0.733], ["Ti", 0.2653, 0.4665, 0.9326], ["O", 0.3149, 0.0822, 0.8967], ["O", 0.3019, 0.6028, 0.7059], ["O", 0.1548, 0.7451, 0.8137], ["O", 0.2152, 0.6081, 0.7724], ["Ti", 0.7598, 0.2781, 0.9337], ["Si", 0.3991, 0.7736, 0.7138], ["O", 0.3087, 0.1933, 0.639], ["O", 0.6844, 0.7524, 0.7735], ["O", 0.9292, 0.4249, 0.7785], ["O", 0.1834, 0.3591, 0.861], ["Si", 0.651, 0.4331, 0.6694], ["Si", 0.3463, 0.8398, 0.6503], ["O", 0.2958, 0.3864, 0.804], ["O", 0.9864, 0.0658, 0.8611], ["Si", 0.0861, 0.7186, 0.8464], ["O", 0.6739, 0.3312, 0.9629], ["N", 0.5898, 0.1696, 0.9084], ["Ti", 0.8268, 0.5462, 0.7242], ["N", 0.8433, 0.2005, 0.9625], ["Si", 0.3373, 0.3949, 0.8746], ["O", 0.102, 0.9242, 0.7472], ["Ti", 0.6478, 0.6764, 0.9423], ["O", 0.6753, 0.9034, 0.8609], ["Si", 0.0669, 0.5038, 0.7556], ["O", 0.3329, 0.6545, 0.9663], ["O", 0.8408, 0.673, 0.9637], ["O", 0.6602, 0.8069, 0.6377], ["Si", 0.7552, 0.7061, 0.8013], ["O", 0.0983, 0.8534, 0.6896], ["Ti", 0.3119, 0.7848, 0.792], ["O", 0.0026, 0.4912, 0.635], ["Ti", 0.4123, 0.0772, 0.9325], ["O", 0.3375, 0.6931, 0.6365], ["O", 0.4133, 0.7192, 0.8126], ["Ti", 0.5071, 0.2196, 0.8718], ["O", 0.8626, 0.2051, 0.6379], ["O", 0.4331, 0.9891, 0.7942], ["O", 0.8655, 0.4245, 0.9076], ["O", 0.3254, 0.8312, 0.7387], ["Si", 0.1684, 0.2205, 0.7975], ["O", 0.4473, 0.4704, 0.6368], ["O", 0.7116, 0.4162, 0.7511], ["O", 0.7785, 0.4456, 0.6899], ["Ti", 0.1456, 0.8111, 0.7255], ["Si", 0.9972, 0.6881, 0.9498], ["O", 0.0132, 0.7396, 0.9166], ["Si", 0.7768, 0.4259, 0.7839], ["O", 0.1021, 0.394, 0.7356], ["N", 0.845, 0.2543, 0.8617], ["O", 0.5631, 0.8161, 0.7213], ["O", 0.1814, 0.1872, 0.7628], ["Si", 0.1831, 0.432, 0.7034], ["O", 0.2985, 0.8805, 0.9235], ["Ti", 0.9646, 0.1596, 0.9404], ["O", 0.0408, 0.3833, 0.6829], ["Si", 0.7426, 0.7421, 0.6575], ["O", 0.3701, 0.8492, 0.685], ["O", 0.1674, 0.339, 0.9649], ["O", 0.2016, 0.8391, 0.6371], ["O", 0.4875, 0.3221, 0.6801], ["Ti", 0.3838, 0.7704, 0.9314], ["Si", 0.8428, 0.4095, 0.8714], ["O", 0.7962, 0.6965, 0.7266], ["O", 0.6058, 0.6087, 0.8197], ["O", 0.0851, 0.3147, 0.9145], ["Si", 0.5827, 0.1076, 0.8102], ["O", 0.0186, 0.0119, 0.638], ["Si", 0.3662, 0.3375, 0.6611], ["O", 0.4852, 0.9843, 0.9625], ["O", 0.9939, 0.5404, 0.9632], ["O", 0.6738, 0.8283, 0.9647], ["O", 0.4862, 0.9848, 0.6367], ["O", 0.3482, 0.3845, 0.9095], ["Ti", 0.5864, 0.7525, 0.8853], ["O", 0.4391, 0.572, 0.8646], ["O", 0.6964, 0.0527, 0.802], ["O", 0.6519, 0.5878, 0.6731], ["Ti", 0.1654, 0.8763, 0.8924], ["O", 0.9937, 0.0251, 0.9628], ["N", 0.0532, 0.8547, 0.8565], ["Ti", 0.7323, 0.8211, 0.7361], ["O", 0.4794, 0.6488, 0.9237], ["O", 0.2716, 0.363, 0.6862], ["Si", 0.064, 0.0559, 0.7425], ["O", 0.1628, 0.093, 0.8184], ["O", 0.6718, 0.3787, 0.6373], ["Si", 0.0197, 0.9707, 0.8376], ["O", 0.4051, 0.3069, 0.8587], ["N", 0.8859, 0.0007, 0.75], ["O", 0.8098, 0.5873, 0.7958], ["N", 0.8324, 0.104, 0.9082], ["O", 0.9568, 0.5526, 0.8524], ["N", 0.8771, 0.8777, 0.813], ["Ti", 0.0287, 0.9678, 0.6769], ["O", 0.0854, 0.0949, 0.7071], ["O", 0.1453, 0.3427, 0.6346], ["O", 0.7253, 0.734, 0.9055]]}, "structure_after_r2scan": {"lattice_angstrom": [[9.228, 5.328, 0.0], [-9.228, 5.328, 0.0], [0.0, 0.0, 45.556]], "sites_fractional": [["Si", 0.0006, 0.4994, 0.5998], ["Si", 0.1727, 0.8332, 0.6018], ["Si", 0.0051, 0.9997, 0.6033], ["Si", 0.1625, 0.3329, 0.5989], ["Si", 0.3336, 0.6663, 0.6003], ["Si", 0.3299, 0.167, 0.6018], ["Si", 0.4887, 0.4896, 0.6018], ["Si", 0.6655, 0.826, 0.6028], ["Si", 0.5011, 0.9995, 0.6015], ["Si", 0.6668, 0.339, 0.6013], ["Si", 0.8374, 0.6702, 0.6006], ["Si", 0.8355, 0.1689, 0.6021], ["C", 0.1672, 0.6664, 0.5871], ["C", 0.3349, 0.0022, 0.5882], ["C", 0.1654, 0.1664, 0.5874], ["C", 0.3312, 0.5, 0.587], ["C", 0.5034, 0.8332, 0.5878], ["C", 0.4974, 0.3303, 0.5874], ["C", 0.6628, 0.6597, 0.5886], ["C", 0.8335, 0.9976, 0.5903], ["C", 0.6674, 0.1687, 0.5894], ["C", 0.835, 0.5026, 0.5875], ["C", 0.0055, 0.835, 0.5881], ["C", 0.997, 0.332, 0.5856], ["Si", 0.1665, 0.6666, 0.546], ["Si", 0.3334, 0.0008, 0.5465], ["Si", 0.166, 0.166, 0.5462], ["Si", 0.3332, 0.5003, 0.5459], ["Si", 0.5012, 0.8333, 0.5464], ["Si", 0.4993, 0.3326, 0.5462], ["Si", 0.6652, 0.6647, 0.5467], ["Si", 0.8335, 0.9996, 0.5473], ["Si", 0.6667, 0.1669, 0.5468], ["Si", 0.8337, 0.5007, 0.5461], ["Si", 0.0017, 0.834, 0.5465], ["Si", 0.9991, 0.3328, 0.5453], ["C", 0.1667, 0.5, 0.5326], ["C", 0.3333, 0.8333, 0.5326], ["C", 0.1667, 1.0, 0.5326], ["C", 0.3333, 0.3333, 0.5326], ["C", 0.5, 0.6667, 0.5326], ["C", 0.5, 0.1667, 0.5326], ["C", 0.6667, 0.5, 0.5326], ["C", 0.8333, 0.8333, 0.5326], ["C", 0.6667, 1.0, 0.5326], ["C", 0.8333, 0.3333, 0.5326], ["C", 0.0, 0.6667, 0.5326], ["C", 0.0, 0.1667, 0.5326], ["Si", 0.1667, 0.5, 0.491], ["Si", 0.3333, 0.8333, 0.491], ["Si", 0.1667, 1.0, 0.491], ["Si", 0.3333, 0.3333, 0.491], ["Si", 0.5, 0.6667, 0.491], ["Si", 0.5, 0.1667, 0.491], ["Si", 0.6667, 0.5, 0.491], ["Si", 0.8333, 0.8333, 0.491], ["Si", 0.6667, 1.0, 0.491], ["Si", 0.8333, 0.3333, 0.491], ["Si", 0.0, 0.6667, 0.491], ["Si", 0.0, 0.1667, 0.491], ["C", 0.1667, 0.6667, 0.4772], ["C", 0.3333, 0.0, 0.4772], ["C", 0.1667, 0.1667, 0.4772], ["C", 0.3333, 0.5, 0.4772], ["C", 0.5, 0.8333, 0.4772], ["C", 0.5, 0.3333, 0.4772], ["C", 0.6667, 0.6667, 0.4772], ["C", 0.8333, 0.0, 0.4772], ["C", 0.6667, 0.1667, 0.4772], ["C", 0.8333, 0.5, 0.4772], ["C", 0.0, 0.8333, 0.4772], ["C", 0.0, 0.3333, 0.4772], ["Si", 0.1667, 0.6667, 0.4357], ["Si", 0.3333, 0.0, 0.4357], ["Si", 0.1667, 0.1667, 0.4357], ["Si", 0.3333, 0.5, 0.4357], ["Si", 0.5, 0.8333, 0.4357], ["Si", 0.5, 0.3333, 0.4357], ["Si", 0.6667, 0.6667, 0.4357], ["Si", 0.8333, 0.0, 0.4357], ["Si", 0.6667, 0.1667, 0.4357], ["Si", 0.8333, 0.5, 0.4357], ["Si", 0.0, 0.8333, 0.4357], ["Si", 0.0, 0.3333, 0.4357], ["C", 1.0, 0.5, 0.422], ["C", 0.1667, 0.8333, 0.422], ["C", 0.0, 0.0, 0.422], ["C", 0.1667, 0.3333, 0.422], ["C", 0.3333, 0.6667, 0.422], ["C", 0.3333, 0.1667, 0.422], ["C", 0.5, 0.5, 0.422], ["C", 0.6667, 0.8333, 0.422], ["C", 0.5, 1.0, 0.422], ["C", 0.6667, 0.3333, 0.422], ["C", 0.8333, 0.6667, 0.422], ["C", 0.8333, 0.1667, 0.422], ["Si", 1.0, 0.5, 0.3805], ["Si", 0.1667, 0.8333, 0.3805], ["Si", 0.0, 0.0, 0.3805], ["Si", 0.1667, 0.3333, 0.3805], ["Si", 0.3333, 0.6667, 0.3805], ["Si", 0.3333, 0.1667, 0.3805], ["Si", 0.5, 0.5, 0.3805], ["Si", 0.6667, 0.8333, 0.3805], ["Si", 0.5, 1.0, 0.3805], ["Si", 0.6667, 0.3333, 0.3805], ["Si", 0.8333, 0.6667, 0.3805], ["Si", 0.8333, 0.1667, 0.3805], ["C", 0.1667, 0.6667, 0.3666], ["C", 0.3333, 0.0, 0.3666], ["C", 0.1667, 0.1667, 0.3666], ["C", 0.3333, 0.5, 0.3666], ["C", 0.5, 0.8333, 0.3666], ["C", 0.5, 0.3333, 0.3666], ["C", 0.6667, 0.6667, 0.3666], ["C", 0.8333, 0.0, 0.3666], ["C", 0.6667, 0.1667, 0.3666], ["C", 0.8333, 0.5, 0.3666], ["C", 0.0, 0.8333, 0.3666], ["C", 0.0, 0.3333, 0.3666], ["H", 0.1667, 0.6667, 0.3431], ["H", 0.3333, 0.0, 0.3431], ["H", 0.1667, 0.1667, 0.3431], ["H", 0.3333, 0.5, 0.3431], ["H", 0.5, 0.8333, 0.3431], ["H", 0.5, 0.3333, 0.3431], ["H", 0.6667, 0.6667, 0.3431], ["H", 0.8333, 0.0, 0.3431], ["H", 0.6667, 0.1667, 0.3431], ["H", 0.8333, 0.5, 0.3431], ["H", 0.0, 0.8333, 0.3431], ["H", 0.0, 0.3333, 0.3431], ["Si", 0.0, 0.5057, 0.9998], ["Si", 0.1629, 0.8325, 0.0021], ["Si", 0.9987, 0.9994, 0.0003], ["Si", 0.1702, 0.335, 0.0011], ["Si", 0.3337, 0.6698, 0.9987], ["Si", 0.3336, 0.1624, 0.998], ["Si", 0.5006, 0.497, 0.0013], ["Si", 0.6665, 0.8325, 0.0001], ["Si", 0.5018, 0.0036, 0.9989], ["Si", 0.668, 0.3336, 0.9997], ["Si", 0.8316, 0.667, 0.0021], ["Si", 0.8327, 0.1677, 0.999], ["C", 0.1676, 0.6672, 0.0141], ["C", 0.3329, 0.9983, 0.0134], ["C", 0.1681, 0.1658, 0.0132], ["C", 0.3358, 0.5033, 0.0137], ["C", 0.501, 0.8356, 0.0126], ["C", 0.499, 0.3296, 0.0133], ["C", 0.6658, 0.6663, 0.0145], ["C", 0.8323, 0.0006, 0.0135], ["C", 0.6677, 0.1679, 0.0137], ["C", 0.8323, 0.5003, 0.0143], ["C", 0.9973, 0.8339, 0.0152], ["C", 0.001, 0.3365, 0.0125], ["Si", 0.167, 0.6663, 0.0553], ["Si", 0.3335, 0.9999, 0.055], ["Si", 0.1673, 0.1661, 0.0549], ["Si", 0.3339, 0.501, 0.0551], ["Si", 0.5001, 0.8339, 0.0546], ["Si", 0.4995, 0.3319, 0.0549], ["Si", 0.6667, 0.6667, 0.0557], ["Si", 0.8327, 0.0001, 0.055], ["Si", 0.6668, 0.1667, 0.055], ["Si", 0.8329, 0.4996, 0.0555], ["Si", 0.9992, 0.8336, 0.0559], ["Si", 0.9998, 0.3341, 0.0547], ["C", 0.1667, 0.5, 0.069], ["C", 0.3333, 0.8333, 0.069], ["C", 0.1667, 1.0, 0.069], ["C", 0.3333, 0.3333, 0.069], ["C", 0.5, 0.6667, 0.069], ["C", 0.5, 0.1667, 0.069], ["C", 0.6667, 0.5, 0.069], ["C", 0.8333, 0.8333, 0.069], ["C", 0.6667, 1.0, 0.069], ["C", 0.8333, 0.3333, 0.069], ["C", 0.0, 0.6667, 0.069], ["C", 0.0, 0.1667, 0.069], ["Si", 0.1667, 0.5, 0.1105], ["Si", 0.3333, 0.8333, 0.1105], ["Si", 0.1667, 1.0, 0.1105], ["Si", 0.3333, 0.3333, 0.1105], ["Si", 0.5, 0.6667, 0.1105], ["Si", 0.5, 0.1667, 0.1105], ["Si", 0.6667, 0.5, 0.1105], ["Si", 0.8333, 0.8333, 0.1105], ["Si", 0.6667, 1.0, 0.1105], ["Si", 0.8333, 0.3333, 0.1105], ["Si", 0.0, 0.6667, 0.1105], ["Si", 0.0, 0.1667, 0.1105], ["C", 0.1667, 0.6667, 0.1244], ["C", 0.3333, 0.0, 0.1244], ["C", 0.1667, 0.1667, 0.1244], ["C", 0.3333, 0.5, 0.1244], ["C", 0.5, 0.8333, 0.1244], ["C", 0.5, 0.3333, 0.1244], ["C", 0.6667, 0.6667, 0.1244], ["C", 0.8333, 0.0, 0.1244], ["C", 0.6667, 0.1667, 0.1244], ["C", 0.8333, 0.5, 0.1244], ["C", 0.0, 0.8333, 0.1244], ["C", 0.0, 0.3333, 0.1244], ["Si", 0.1667, 0.6667, 0.1658], ["Si", 0.3333, 0.0, 0.1658], ["Si", 0.1667, 0.1667, 0.1658], ["Si", 0.3333, 0.5, 0.1658], ["Si", 0.5, 0.8333, 0.1658], ["Si", 0.5, 0.3333, 0.1658], ["Si", 0.6667, 0.6667, 0.1658], ["Si", 0.8333, 0.0, 0.1658], ["Si", 0.6667, 0.1667, 0.1658], ["Si", 0.8333, 0.5, 0.1658], ["Si", 0.0, 0.8333, 0.1658], ["Si", 0.0, 0.3333, 0.1658], ["C", 1.0, 0.5, 0.1795], ["C", 0.1667, 0.8333, 0.1795], ["C", 0.0, 0.0, 0.1795], ["C", 0.1667, 0.3333, 0.1795], ["C", 0.3333, 0.6667, 0.1795], ["C", 0.3333, 0.1667, 0.1795], ["C", 0.5, 0.5, 0.1795], ["C", 0.6667, 0.8333, 0.1795], ["C", 0.5, 1.0, 0.1795], ["C", 0.6667, 0.3333, 0.1795], ["C", 0.8333, 0.6667, 0.1795], ["C", 0.8333, 0.1667, 0.1795], ["Si", 1.0, 0.5, 0.2211], ["Si", 0.1667, 0.8333, 0.2211], ["Si", 0.0, 0.0, 0.2211], ["Si", 0.1667, 0.3333, 0.2211], ["Si", 0.3333, 0.6667, 0.2211], ["Si", 0.3333, 0.1667, 0.2211], ["Si", 0.5, 0.5, 0.2211], ["Si", 0.6667, 0.8333, 0.2211], ["Si", 0.5, 1.0, 0.2211], ["Si", 0.6667, 0.3333, 0.2211], ["Si", 0.8333, 0.6667, 0.2211], ["Si", 0.8333, 0.1667, 0.2211], ["C", 0.1667, 0.6667, 0.2349], ["C", 0.3333, 0.0, 0.2349], ["C", 0.1667, 0.1667, 0.2349], ["C", 0.3333, 0.5, 0.2349], ["C", 0.5, 0.8333, 0.2349], ["C", 0.5, 0.3333, 0.2349], ["C", 0.6667, 0.6667, 0.2349], ["C", 0.8333, 0.0, 0.2349], ["C", 0.6667, 0.1667, 0.2349], ["C", 0.8333, 0.5, 0.2349], ["C", 0.0, 0.8333, 0.2349], ["C", 0.0, 0.3333, 0.2349], ["H", 0.1667, 0.6667, 0.2584], ["H", 0.3333, 0.0, 0.2584], ["H", 0.1667, 0.1667, 0.2584], ["H", 0.3333, 0.5, 0.2584], ["H", 0.5, 0.8333, 0.2584], ["H", 0.5, 0.3333, 0.2584], ["H", 0.6667, 0.6667, 0.2584], ["H", 0.8333, 0.0, 0.2584], ["H", 0.6667, 0.1667, 0.2584], ["H", 0.8333, 0.5, 0.2584], ["H", 0.0, 0.8333, 0.2584], ["H", 0.0, 0.3333, 0.2584], ["O", 0.5173, 0.4962, 0.9655], ["Ti", 0.6873, 0.9923, 0.8791], ["Si", 0.0067, 0.3436, 0.6489], ["Ti", 0.0008, 0.1383, 0.8772], ["Ti", 0.8542, 0.9492, 0.7915], ["O", 0.0139, 0.1159, 0.8016], ["O", 0.3401, 0.147, 0.9622], ["O", 0.8409, 0.8372, 0.6843], ["O", 0.2395, 0.713, 0.8814], ["O", 0.7233, 0.3412, 0.8623], ["O", 0.5174, 0.8246, 0.8984], ["O", 0.5697, 0.0494, 0.8457], ["O", 0.672, 0.2182, 0.7996], ["O", 0.1937, 0.5071, 0.9156], ["O", 0.1292, 0.8175, 0.967], ["Ti", 0.4448, 0.495, 0.8194], ["O", 0.8502, 0.6966, 0.6364], ["N", 0.0311, 0.5597, 0.733], ["Ti", 0.256, 0.3917, 0.9292], ["O", 0.2754, 0.0368, 0.8999], ["O", 0.309, 0.5695, 0.7027], ["O", 0.2116, 0.6795, 0.8224], ["O", 0.2192, 0.5572, 0.7728], ["Ti", 0.7341, 0.2424, 0.9368], ["Si", 0.4105, 0.7379, 0.7121], ["O", 0.3152, 0.1754, 0.6379], ["O", 0.7006, 0.6982, 0.7732], ["O", 0.9389, 0.3589, 0.7768], ["O", 0.185, 0.2711, 0.8624], ["Si", 0.6535, 0.4161, 0.6688], ["Si", 0.349, 0.8295, 0.6507], ["O", 0.3085, 0.3186, 0.8045], ["O", 0.9939, 0.978, 0.8611], ["Si", 0.1279, 0.6567, 0.8532], ["O", 0.6809, 0.335, 0.9636], ["N", 0.575, 0.1395, 0.9079], ["Ti", 0.8334, 0.4945, 0.7237], ["N", 0.8315, 0.1688, 0.961], ["Si", 0.3475, 0.3289, 0.8731], ["O", 0.1114, 0.8672, 0.7475], ["Ti", 0.6318, 0.6543, 0.9428], ["O", 0.6724, 0.8355, 0.8578], ["Si", 0.0758, 0.453, 0.7548], ["O", 0.3336, 0.6774, 0.963], ["O", 0.8367, 0.6674, 0.9646], ["O", 0.6657, 0.7977, 0.639], ["Si", 0.7732, 0.6428, 0.7995], ["O", 0.0879, 0.794, 0.6897], ["Ti", 0.3367, 0.7244, 0.7931], ["O", 0.0028, 0.4837, 0.6356], ["Ti", 0.3981, 0.0555, 0.9336], ["O", 0.3375, 0.6839, 0.6362], ["O", 0.4512, 0.6566, 0.8071], ["Ti", 0.5493, 0.1884, 0.8689], ["O", 0.86, 0.1977, 0.6379], ["O", 0.4515, 0.9281, 0.7945], ["O", 0.8676, 0.3575, 0.9094], ["O", 0.3342, 0.7821, 0.7383], ["Si", 0.1826, 0.1521, 0.7979], ["O", 0.4444, 0.4535, 0.6368], ["O", 0.7207, 0.3499, 0.7484], ["O", 0.7805, 0.4167, 0.6874], ["Ti", 0.1544, 0.7588, 0.7244], ["Si", 0.9912, 0.6803, 0.9514], ["O", 0.0049, 0.7149, 0.9174], ["Si", 0.7867, 0.3597, 0.7812], ["O", 0.1182, 0.3515, 0.7343], ["N", 0.862, 0.1854, 0.8641], ["O", 0.5725, 0.7723, 0.7196], ["O", 0.1944, 0.1284, 0.7627], ["Si", 0.1858, 0.3999, 0.7015], ["O", 0.3064, 0.8565, 0.926], ["Ti", 0.9274, 0.0883, 0.9393], ["O", 0.0402, 0.3644, 0.6831], ["Si", 0.7447, 0.7265, 0.658], ["O", 0.3762, 0.8248, 0.6853], ["O", 0.1865, 0.3404, 0.9658], ["O", 0.2055, 0.8355, 0.6379], ["O", 0.491, 0.3051, 0.6798], ["Ti", 0.3368, 0.6977, 0.9216], ["Si", 0.8732, 0.3465, 0.8733], ["O", 0.8021, 0.6446, 0.7259], ["O", 0.6294, 0.5406, 0.8193], ["O", 0.0827, 0.217, 0.9158], ["Si", 0.602, 0.0473, 0.8097], ["O", 0.0229, 0.9953, 0.6389], ["Si", 0.3689, 0.3152, 0.66], ["O", 0.5104, 0.0246, 0.9632], ["O", 0.9929, 0.5364, 0.964], ["O", 0.6688, 0.815, 0.9638], ["O", 0.487, 0.9763, 0.6373], ["O", 0.3698, 0.3349, 0.9078], ["Ti", 0.5697, 0.6894, 0.883], ["O", 0.4326, 0.5064, 0.8612], ["O", 0.7155, 0.9924, 0.8019], ["O", 0.6532, 0.5698, 0.6728], ["Ti", 0.1668, 0.8434, 0.8953], ["O", 0.9889, 0.9951, 0.9646], ["N", 0.0827, 0.7874, 0.8557], ["Ti", 0.7405, 0.7696, 0.7352], ["O", 0.4542, 0.5999, 0.9222], ["O", 0.2617, 0.3208, 0.6845], ["Si", 0.0771, 0.0001, 0.7419], ["O", 0.1828, 0.0263, 0.8183], ["O", 0.6697, 0.3663, 0.6362], ["Si", 0.04, 0.8968, 0.8366], ["O", 0.4339, 0.2615, 0.8565], ["N", 0.8985, 0.9442, 0.7496], ["O", 0.8253, 0.5244, 0.7919], ["N", 0.8219, 0.0048, 0.9061], ["O", 0.0059, 0.4886, 0.8579], ["N", 0.8983, 0.8093, 0.8119], ["Ti", 0.0377, 0.9234, 0.6758], ["O", 0.1038, 0.0437, 0.7068], ["O", 0.1436, 0.3354, 0.6345], ["O", 0.703, 0.6759, 0.9055]]}, "definitions": "The barrier for holes is the channel's valence edge less the insulator's, and that for electrons is the insulator's conduction edge less the channel's. By our own rule, the glass's valence edge passes over one filled level for every 20 anions, which in oxides usually puts it 0.2 to 0.7 eV under the highest, and with nitrogen can put it further. Its conduction edge passes over up to as many empty levels that are spread over fewer than ten atoms.", "run_times": ["r²SCAN and HSE06 on the channel's crystal (8 atoms): 8 s on 16 vCPUs (Intel Xeon).", "melt, quench and vibrations of the glass with PET-MAD, 6 runs (110 atoms): 1,489 to 2,947 s each on 4 vCPUs (AMD EPYC).", "r²SCAN relaxation of the glass in the DFT code, 6 runs (110 atoms): 223 to 643 s each on 16 vCPUs (Intel Xeon).", "levels of the glass in the DFT code, once with HSE06 and twice with dielectric-dependent PBE0, 6 runs (110 atoms): 568 to 1,059 s each on 16 vCPUs (Intel Xeon).", "melt and quench of the insulator on the channel with PET-MAD, 10 runs (284 atoms): 925 to 2,142 s each on 16 vCPUs (AMD EPYC, Intel Xeon).", "r²SCAN relaxation of the stack in the DFT code, 10 runs (380 atoms): 222 to 560 s each on 16 vCPUs (Intel Xeon)."]}